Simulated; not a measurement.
{"step": "SiH2Cl2* → SiH2Cl* + Cl*", "covered_by": "Si*, 12 in the cell, or 8.9 a nm²", "face": "Mo₃Si(110)", "about": "Part of a network of reactions for the thermal atomic layer deposition of Mo3Si on itself. The slab was cut from the crystal at rev-vdW-DF2's lattice (a = 4.891 Å), and is 6.7 Å thick, with its lowest 44% of atoms held and Si outermost. In rev-vdW-DF2 it had the lowest surface energy of 15 endings of 5 low-index faces that aren't polar, each in its smallest cell, at chemical potentials midway between those of the film's equilibria with its two neighbouring solids. In rev-vdW-DF2's tests of this slab with Cl, CO and an adatom, a finer k-mesh than the energies' moved an energy of adsorption by up to 0.008 eV (0.5%), a wider cell (where the site was the same) by 0.005 eV (0.3%), and more held layers by 0.05 eV (3.1%), where the percentages are of those energies' mean size.", "method": "Plane-wave PAW DFT in our DFT code. rev-vdW-DF2 made the structures and vibrations, from starts that learned potentials proposed, and r²SCAN+rVV10, optB88-vdW and RPBE are single points on those structures. optB88-vdW is close kin to rev-vdW-DF2, so their agreement shows little. RPBE has no dispersion, so it binds large fragments too weakly, to the slab and to each other. A star marks what is adsorbed. Energies are electronic, with no zero-point energy unless they say so. PET-MAD ran with D3 dispersion. The slab is Mo48Si24, with its lowest 32 atoms held, in a cell of 1.35 nm² by 25 Å, with a dipole correction. Its k-mesh is 2×2 shifted for structures and 3×3 shifted for energies, which are extrapolated from a Gaussian smearing of 0.2 eV. Each energy had a search for lower electronic states. rev-vdW-DF2's also tested for a magnet, and the other methods have spin only where it found one. In a bond or a structure the slab's atoms are marked (s) and the layer's (l), and z is from the slab's highest atom under the layer alone. Atoms count as bonded within 1.22 times the sum of their covalent radii plus 0.1 Å, and hollows of different stacking aren't told apart. Wavenumbers are with the slab held still, so by the reduced mass the stretch of a bond to one of its atoms is too low, by up to about half where that atom is much the lighter. The layer is held still too, so the stretch of a heavy atom's bond to one of its light atoms can be several times too low. The layer serves as the surface. Its atoms stay near their places in the lowest arrangement found in which all touch the slab, and none of the slab's moves by over about 1.8 Å. Each energy is taken against that layer alone. Whatever the equation names is added to the whole layer. Whether such a layer would form, or last at a process's temperature, isn't tested here. Each reactant and product is at its lowest found, in a cell of its own with the whole layer. But SiH2Cl2* was sought by landing the free molecule, so a lower form may lie behind a barrier. A path may pass through such a form, and the values still count from the given one.", "the_layer_alone_in_rev-vdW-DF2": {"copies_by_their_bonds": {"Si to 3 Mo and 2 Si": 6, "Si to 2 Mo and 2 Si": 4, "Si to 3 Mo and 1 Si": 2}, "contacts_of_bonding_length_between_copies": {"Si–Si": 9}}, "search": "The learned potential PET-MAD began 18 scans and 40 guesses with the bonds half made, and refined the lowest. DFT tried 3 of its lowest paths, and a lower one may exist. Moves between sites are taken to be faster than the step.", "known_errors": ["Against 15 barriers of small molecules on Ru, Rh, Ir and NiAl, derived from measurements (three are those of functionals that match molecular beams, one of them RPBE), the mean absolute error was 0.41 eV (46% of the mean size) in rev-vdW-DF2, 0.50 (55%) in r²SCAN+rVV10, 0.35 (39%) in optB88-vdW and 0.16 (18%) in RPBE. On average rev-vdW-DF2 put the 7 from the gas 0.56 eV (77%) too low, the 5 splittings on the surface 0.29 eV (31%) too low and the 3 recombinations 0.28 eV (22%) too high. In rev-vdW-DF2, 29 differences between them of over 0.2 eV (0.87 on average) were 58% off, and 86% had the right sign. So rev-vdW-DF2 missed our pass mark (0.2 eV and 25%, with differences under 50% off and 85% right in sign). RPBE met it. Trends between faces are barely tested. No measured case had a halogen, a precursor or a large ligand, or was on Mo or a silicide.", "That check is of clean faces. Among spectators only two values were checked, water's binding among O on Ru and CO's barrier to burning among O on Rh (with 0.44 of a layer, against the measured 0.5), and the mean absolute error was 0.18 eV (20% of the mean size) in rev-vdW-DF2, 0.33 (37%) in r²SCAN+rVV10, 0.18 (21%) in optB88-vdW and 0.27 (30%) in RPBE. These are too few for a pass.", "A lower arrangement may exist. A fragment that is no step's reactant has seldom had such a start.", "Of 161 random states and tops on covered faces, a search twice as long from another seed found one lower by over 0.1 eV for 29 (18%), by 1.12 eV at most, and only a higher one for 25. It found one for 1 of the 2 that had none.", "In 14 random cases with no spin in the narrower cells, VASP's r²SCAN+rVV10 gave the saddles' heights over their two ends within 0.008 eV of this program's on average (1.0% of their mean size), and 0.04 eV at worst."], "outcome": "The top is a saddle that was converged on DFT's forces, with a negative curvature along its mode. DFT relaxations from its two sides gave the structures before and after it. Those could stop at 0.05 eV/Å, so either may be a shelf and no true minimum.", "top_above_the_reactants_eV": {"covered": {"rev-vdW-DF2": 0.63, "r²SCAN+rVV10": 0.68, "optB88-vdW": 0.69, "RPBE": 0.74, "range": "0.11 eV, 16% of their mean size (0.06 eV without RPBE)"}, "clean": {"rev-vdW-DF2": 0.31, "r²SCAN+rVV10": 0.32, "optB88-vdW": 0.33, "RPBE": 0.35}}, "top_above_the_free_molecule_eV": {"covered": {"rev-vdW-DF2": 0.18, "r²SCAN+rVV10": 0.24, "optB88-vdW": 0.14, "RPBE": 0.95, "range": "0.81 eV, 215% of their mean size (0.10 eV without RPBE)", "signs": "agree"}, "clean": {"rev-vdW-DF2": -1.25, "r²SCAN+rVV10": -1.35, "optB88-vdW": -1.11, "RPBE": -0.42}}, "top_above_the_products_eV": {"covered": {"rev-vdW-DF2": 1.52, "r²SCAN+rVV10": 1.69, "optB88-vdW": 1.4, "RPBE": 1.3, "range": "0.39 eV, 26% of their mean size (0.29 eV without RPBE)"}, "clean": {"rev-vdW-DF2": 0.21, "r²SCAN+rVV10": 0.09, "optB88-vdW": 0.29, "RPBE": 0.18}}, "reaction_energy_eV": {"covered": {"rev-vdW-DF2": -0.89, "r²SCAN+rVV10": -1.01, "optB88-vdW": -0.71, "RPBE": -0.56, "range": "0.45 eV, 57% of their mean size (0.30 eV without RPBE)", "signs": "agree"}, "clean": {"rev-vdW-DF2": 0.11, "r²SCAN+rVV10": 0.23, "optB88-vdW": 0.04, "RPBE": 0.17}}, "rise_of_the_top_from_the_clean_face_eV": {"rev-vdW-DF2": 1.43, "r²SCAN+rVV10": 1.59, "optB88-vdW": 1.25, "RPBE": 1.37, "range": "0.34 eV, 24% of their mean size (0.34 eV without RPBE)", "signs": "agree"}, "rates": {"about": "By transition-state theory, at kT/h over the highest in free energy of the top and the two sides, with no tunnelling, diffusion or count of equivalent paths. Where two fragments meet, a constant is per site, and is to be multiplied by both coverages. The adsorbate's atoms vibrate harmonically on a rigid slab, with imaginary modes and those under 50 cm⁻¹ raised to that, which understates the entropy of what is loosely bound. They leave out the layer's own vibrations and the entropy of its arrangements.", "°C": [200, 300, 400], "forward": {"rev-vdW-DF2_zero_point_change_to_the_top_eV": -0.03, "rev-vdW-DF2_prefactor_over_the_top_at_300_°C_per_s": "4.1e+11", "log10_rate_constant_per_s": {"rev-vdW-DF2": [5.3, 6.4, 7.2], "r²SCAN+rVV10": [4.7, 5.9, 6.8], "optB88-vdW": [4.6, 5.8, 6.7], "RPBE": [4.1, 5.4, 6.4], "range": [1.2, 1.0, 0.8], "range_without_RPBE": [0.7, 0.6, 0.5]}}, "backward": {"rev-vdW-DF2_zero_point_change_to_the_top_eV": 0.0, "rev-vdW-DF2_prefactor_over_the_top_at_300_°C_per_s": "1.4e+13", "log10_rate_constant_per_s": {"rev-vdW-DF2": [-3.0, -0.2, 1.8], "r²SCAN+rVV10": [-4.8, -1.6, 0.6], "optB88-vdW": [-1.8, 0.9, 2.7], "RPBE": [-0.7, 1.7, 3.5], "range": [4.1, 3.3, 2.9], "range_without_RPBE": [3.0, 2.5, 2.1]}}, "from_the_gas": {"about": "Of an ideal gas that is trapped at every collision, and then either leaves or takes this step, on 15 sites a nm².", "collisions_per_site_and_s_at_10_Pa": [8000.0, 7300.0, 6700.0], "log10_chance_per_collision": {"rev-vdW-DF2": [-6.1, -5.6, -5.2], "r²SCAN+rVV10": [-6.7, -6.1, -5.7], "optB88-vdW": [-5.7, -5.3, -5.0], "RPBE": [-14.3, -12.4, -11.0], "range": [8.6, 7.1, 6.0], "range_without_RPBE": [1.0, 0.8, 0.7]}}}, "in_rev-vdW-DF2": {"apart": {"SiH2Cl2*": "no bond to the slab", "Cl*": "Cl to 1 Si", "SiH2Cl*": "Si to 2 Mo and 2 Si; H to 1 Mo"}, "along_the_path": {"before": {"eV_against_the_top_on_the_structures_mesh": -0.48, "parting_Cl1–Si2_Å": 2.06, "bonded": "no bond to the slab"}, "top": {"eV_against_the_top_on_the_structures_mesh": 0.0, "parting_Cl1–Si2_Å": 2.35, "bonded": "Cl to 1 Si; Si to 1 Si"}, "after": {"eV_against_the_top_on_the_structures_mesh": -0.91, "parting_Cl1–Si2_Å": 3.54, "bonded": "Cl to 1 Si; Si to 1 Si"}}, "at_the_top": {"bonds_to_the_slab_Å": {"Cl1–Si(l)": [2.6], "Si2–Si(l)": [2.57]}, "own_bonds_Å": {"Cl1–Si2": 2.35, "Si2–H3": 1.49, "Si2–H4": 1.5, "Si2–Cl5": 2.06}, "bader_charge_e": -0.23, "bader_charges_e": {"Cl1": -0.66, "Si2": 2.38, "H3": -0.61, "H4": -0.61, "Cl5": -0.74}, "work_function_eV": {"the_layer_alone": 4.97, "with_it": 5.34}, "wavenumbers_cm-1": "124i 34 59 62 95 147 198 217 523 651 660 772 840 1988 2091", "structure_Å": "Cl1 0.00 0.00 3.61; Si2 -0.57 2.26 3.25; H3 -1.99 1.81 3.14; H4 0.74 2.33 2.54; Cl5 -0.34 3.19 5.08; Si(l) -0.12 -0.45 1.04; Si(l) -1.16 4.00 1.46"}}, "notes": ["SiH2Cl2* is bound differently on the clean face (Si to 2 Mo and 2 Si; H to 1 Mo (×2)), so the two faces' values are of unlike states.", "SiH2Cl2* is taken as it lands from the gas, with no full bond from its Si to the slab. A form with one may be much lower, and may be the one in which it lands on another face.", "In RPBE the reactant lies above the free molecule at this structure, so barriers and rates from that state mean little there."], "doubts": ["Some of these results are doubtful; see the notes after them."], "notes_on_the_results": {"doubts": ["In rev-vdW-DF2 2 of 3 starts of SiH2Cl2* on the clean face didn't stay as they were. The lowest of those became SiHCl2* + H*, 0.31 eV above the given state, which may be short-lived."]}, "run_times": ["a search for a fragment's layers with the learned potential PET-MAD (104 atoms): 2,033 s on 16 vCPUs (AMD EPYC).", "anneals by molecular dynamics, and relaxations with a learned potential, and not DFT (84 atoms): 94 s on one shared H100.", "relaxations with a learned potential, and not DFT (84 atoms): 1 s on one shared H100.", "rev-vdW-DF2 relaxation of a slab in our DFT code, 5 runs (84 atoms): 54 to 101 s each on 16 vCPUs (AMD EPYC, Intel Xeon).", "rev-vdW-DF2 single point on a slab in our DFT code, with a search for lower electronic states, 4 runs (84 to 89 atoms): 22 to 727 s each on 16 vCPUs (AMD EPYC, Intel Xeon).", "a search for a fragment's poses with the learned potential PET-MAD (89 atoms): 448 s on 16 vCPUs (Intel Xeon).", "a search for a step's saddles with the learned potential PET-MAD (89 atoms): 1,762 s on 16 vCPUs (AMD EPYC).", "rev-vdW-DF2 search for a saddle and its ends in our DFT code, with the learned potential PET-MAD choosing the steps (89 atoms): 769 s on 16 vCPUs (AMD EPYC).", "r²SCAN+rVV10 single point on a slab in our DFT code, with a search for lower electronic states, 2 runs (84 to 89 atoms): 129 to 233 s each on 16 vCPUs (AMD EPYC, Intel Xeon).", "optB88-vdW single point on a slab in our DFT code, with a search for lower electronic states, 2 runs (84 to 89 atoms): 69 to 70 s each on 16 vCPUs (AMD EPYC, Intel Xeon).", "RPBE single point on a slab in our DFT code, with a search for lower electronic states, 2 runs (84 to 89 atoms): 56 to 61 s each on 16 vCPUs (AMD EPYC, Intel Xeon).", "rev-vdW-DF2 force constants of an adsorbate by finite differences in our DFT code (89 atoms): 667 s on 16 vCPUs (Intel Xeon)."]}